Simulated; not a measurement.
{"formula": "IrV2S4", "space_group": "C2/m", "property": "Bader charges", "method": {"name": "r²SCAN, with Bader's analysis of the density", "program": "our DFT code", "known_error": "In our tests on over 100 crystals, our DFT code's and VASP's mean charges of an element differed by 0.01 e in the median, and by about 0.3 e at most, in perchlorates, where our DFT code's match a calculation with all the electrons."}, "notes": ["Sites are numbered by element in the order of the structure's list, and are given only where an element's atoms differ by 0.05 e or more.", "A Bader charge is not an oxidation state: in a salt it's usually smaller, and in an alloy it also counts how the atoms share the space.", "Our own script averages the atoms' charges, and gives any maximum of the density on a bond between two like atoms of a non-metal or metalloid to those atoms.", "Electrons between the atoms, as in an electride, count as an atom's unless the density has a maximum there.", "The values leave out spin–orbit coupling.", "The remaining notes are on the crystal's structure and ground state.", "Without a U, r²SCAN can turn an insulating sulfide or selenide with moments into a metal, as r²SCAN did GaV₄S₈ in our tests, though most such metals had no gap in HSE06 either.", "r²SCAN can give a metal moments that are too large, or that the real one lacks, and can choose the wrong order."], "caution": "The crystal's structure or ground state is in some doubt; see the notes after the results.", "values": {"mean_charges_e": {"Ir": 0.56, "V": 1.41, "S": -0.85}, "charges_of_unlike_sites_e": {"S1": -0.9, "S2": -0.8}, "mean_basin_volumes_Å3": {"Ir": 15.2, "V": 9.8, "S": 19.7}}, "structure": {"cell": {"a": 12.207, "b": 3.466, "c": 5.962, "beta": 115.46}, "sites": [["Ir", "2a", 0, 0, 0], ["V", "4i", 0.2682, 0, 0.3107], ["S", "4i", 0.1108, 0, 0.4391], ["S", "4i", 0.3679, 0, 0.0219]], "relaxed_in": "r²SCAN", "starting_structure": "a calculated one from the Alexandria database"}, "ground_state": {"method": "r²SCAN", "program": "our DFT code", "energy_above_hull_meV_per_atom": 79, "magnetic_order": "antiferromagnetic"}, "notes_on_the_results": {"notes": ["The remaining notes are on the crystal's structure and ground state.", "In its magnetic order, a distortion shifts atoms by up to 0.02 Å, which is averaged out in the structure that is given."]}, "run_times": {"this_property": ["Our DFT code, r²SCAN single point with Bader charges (14 atoms, 432 k-points, spin-polarised): 46 s on 16 vCPUs (AMD EPYC)."]}}